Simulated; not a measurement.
{"formula": "Mn2TiGe", "space_group": "Fm-3m", "property": "Bader charges", "method": {"name": "r²SCAN, with Bader's analysis of the density", "program": "our DFT code", "known_error": "In our tests on over 100 crystals, our DFT code's and VASP's mean charges of an element differed by 0.01 e in the median, and by about 0.3 e at most, in perchlorates, where our DFT code's match a calculation with all the electrons."}, "notes": ["A Bader charge is not an oxidation state: in a salt it's usually smaller, and in an alloy it also counts how the atoms share the space.", "Our own script averages the atoms' charges, and gives any maximum of the density on a bond between two like atoms of a non-metal or metalloid to those atoms.", "Electrons between the atoms, as in an electride, count as an atom's unless the density has a maximum there.", "The remaining notes are on the crystal's structure and ground state.", "r²SCAN can give a metal moments that are too large, or that the real one lacks, and can choose the wrong order.", "r²SCAN's large moments on Mn made several metals' volumes over 5% too large in our tests."], "values": {"mean_charges_e": {"Mn": 0.0, "Ti": 0.96, "Ge": -0.96}, "mean_basin_volumes_Å3": {"Mn": 13.4, "Ti": 11.0, "Ge": 18.3}}, "structure": {"cell": {"a": 6.075}, "sites": [["Mn", "8c", 0.25, 0.25, 0.25], ["Ti", "4a", 0, 0, 0], ["Ge", "4b", 0.5, 0.5, 0.5]], "relaxed_in": "r²SCAN", "starting_structure": "a calculated one from the Alexandria database"}, "ground_state": {"method": "r²SCAN", "program": "our DFT code", "energy_above_hull_meV_per_atom": 160, "magnetic_order": "ferrimagnetic"}, "run_times": {"this_property": ["Our DFT code, r²SCAN single point with Bader charges (4 atoms, 16×16×16 k-mesh, spin-polarised): 42 s on 4 vCPUs (AMD EPYC)."]}}